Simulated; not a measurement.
{"formula": "CoRhGa2", "space_group": "Fm-3m", "property": "magnetocrystalline anisotropy and orbital moments", "method": {"name": "r²SCAN with spin–orbit coupling, in the projected form, by second variation, summed by tetrahedra", "program": "dft", "known_error": "On 20 ferromagnetic metals in our tests, given their measured structures and orders, it had the measured easy direction for 16 and the anisotropy constant within a factor of two for 10, but another order can reverse its sign. r²SCAN has no unique form for spins that can tilt. On 60 random magnets with small cells, in the DFT code but with smearing, older PAW data and coarser k-meshes, the spin–orbit part in its multicollinear form, which we trust less, differed from the projected form's by a median of 21%, and had the other sign for 6. In the projected form, second variation came within 10% of self-consistent runs for 56 of the 58 of those that had both."}, "notes": ["The anisotropy is for 0 K, and includes the dipolar energy. We haven't tested the orbital moments against measurements.", "The remaining notes are on the crystal's structure and ground state.", "r²SCAN puts the magnetic metals Cr, Fe and Co too low in energy beside many of their compounds, so one that has been made can seem unstable, most of all where that element is among its competing phases.", "r²SCAN can give a metal moments that are too large, or that the real one lacks, and can choose the wrong order."], "caution": "The crystal's structure or ground state is in some doubt; see the notes after the results.", "structure": {"cell": {"a": 5.894}, "sites": [["Co", "4a", 0, 0, 0], ["Rh", "4b", 0.5, 0.5, 0.5], ["Ga", "8c", 0.25, 0.25, 0.25]], "relaxed_in": "r²SCAN", "starting_structure": "a calculated one from the Alexandria database"}, "values": {"anisotropy_constant_MJ_per_m3": -0.54, "anisotropy_energy_meV_per_magnetic_atom": -0.17, "easy_plane_at_right_angles_to": "c", "direction_is_clear_of_the_k_point_error": true, "orbital_moments_μB": {"spins along c": {"Co": 0.034}, "spins along a": {"Co": 0.047}}}, "ground_state": {"method": "r²SCAN", "program": "dft", "energy_above_hull_meV_per_atom": 12, "magnetic_order": "antiferromagnetic"}, "notes_on_the_results": {"notes": ["In the calculated order, spins are opposed in 2/3 of the Co–Co pairs at 4.17 Å and in none at 5.89 Å. The real crystal's pattern can be another.", "Spin–orbit coupling is added to the collinear state by second variation. In r²SCAN the spin moments within atomic spheres are Co ±1.22 μB.", "The spins lie in the plane at right angles to c. Along c they cost 0.171 meV per magnetic atom more, so K = −0.54 MJ/m³, to within about 0.02 from the k-points and how they are summed. The order has less symmetry than the crystal, and this is for the domain whose spins are reversed by the shortest step along [011] and kept by that along [110].", "In meV per magnetic atom, the energy along a less that along c is made of −0.175 from spin–orbit coupling in second variation with smearing, +0.007 from removing the smearing and −0.003 from the dipolar fields between the atoms (without a sample's shape). Half the change in each element's spin–orbit energy is Co −0.031, Rh −0.155, Ga +0.004. That splits what two elements cause together equally between them, and would add up to the first part if second order were exact.", "Orbital moments are means over a site's atoms, projected on orthogonalised (Löwdin) atomic orbitals, in second variation, and positive where parallel to the atom's spin.", "The dipolar part is summed over the spin density of the run without spin–orbit coupling. It leaves out each atom's field on itself, taking an atom to be all the points that lie nearest to it.", "In its projected form, r²SCAN sees the spin density only along the direction that is being tested, so a tilt of the spins away from that direction has no exchange field.", "The finest k-mesh has 4,536 points. The directions' energies are summed on it by tetrahedra, which have no smearing but converge more slowly with the k-mesh. The density, the spin and orbital moments and the elements' shares have a Gaussian smearing of 0.1 eV. The PAW data and the cutoff, of 561 eV, are the defaults of the DFT code.", "The remaining notes are on the crystal's structure and ground state.", "Another structure of this formula, one from Alexandria in space group P4/mmm, lies 5 meV per atom below the crystal."]}, "run_times": {"this_property": ["r²SCAN single point (8 atoms, 567 k-points, spin-polarised): 10 s on 4 vCPUs (Intel Xeon).", "NumPy and SciPy, dipolar sum over the spin density: 2 s on 4 vCPUs (Intel Xeon).", "r²SCAN single point with force-theorem magnetic anisotropy, continued from the converged state (8 atoms, 567 k-points, 4,536-point k-mesh for the non-self-consistent bands, spin-polarised): 3.0 min on 4 vCPUs (Intel Xeon).", "Together these used 13 vCPU-minutes."]}}